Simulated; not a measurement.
{"formula": "Sc2PdGa", "space_group": "P4/mmm", "property": "optical response and colour of a metal", "method": {"name": "r²SCAN", "program": "dft", "known_error": "In our tests on 21 metals, its reflectance near 633 nm missed the measured one by 4 percentage points in the median, but by 19 to 28 in copper, TiN and AuAl₂, and in an earlier test by 38 in VN."}, "notes": ["The spectrum is that of independent particles, without local fields or spin–orbit coupling. The free electrons' damping isn't calculated, but taken as 0.1 eV. The transitions between bands are smeared by 0.1 eV, and their lifetimes, which would smooth peaks and dips, are left out.", "A reflectance is a flat surface's at normal incidence, and the colour is that of its mirror reflection in daylight. They and ε are means over polarisations. The film is free-standing and has that mean ε, and the sunlight is AM1.5G. The sphere is far smaller than the wavelength, and a value for a range is a mean over photon energy.", "The lowest plasmon is taken as the first energy at which ε₁ rises through zero with an ε₂ under 2, or under 5 if that zero is sharp. The strongest peak of energy loss can lie far higher. Over 8 eV ε₁ often grazes zero, so the plasmon can be many eV wide, and another zero could have counted. Its energy hasn't been tested against measurement."], "structure": {"cell": {"a": 3.339, "c": 6.561}, "sites": [["Sc", "2g", 0, 0, 0.2444], ["Pd", "1c", 0.5, 0.5, 0], ["Ga", "1d", 0.5, 0.5, 0.5]], "relaxed_in": "r²SCAN", "starting_structure": "a calculated one from the Open Quantum Materials Database"}, "values": {"unscreened_plasma_energy_of_free_electrons_eV": 4.27, "least_unscreened_plasma_energy_over_polarisations_eV": 3.89, "polarisation_of_plasmon_and_onset": "across c", "lowest_plasmon_eV": 12.79, "interband_onset_eV": null, "reflectance_percent": {"450 nm": 43, "550 nm": 46, "633 nm": 53, "650 nm": 54}, "permittivity_at_633_nm": {"ε1": -3.2, "ε2": 14}, "interband_ε2": {"0.5 eV": 31, "0.75 eV": 43, "1 eV": 37, "1.25 eV": 30, "1.5 eV": 23, "2 eV": 13, "3 eV": 11, "5 eV": 13}, "plasmonic_quality_−ε1/ε2_at_633_nm": 0.24, "colour_CIELAB": {"L*": 74, "a*": 4, "b*": 4, "C*": 5}, "sunlight_absorbed_by_an_opaque_piece_percent": 43, "daylight_through_a_10_nm_film_percent": 35, "width_of_hyperbolic_range_eV": 0.0, "absorption_of_a_small_sphere_in_water_um2_per_um3": {"400 to 700 nm": 20, "700 to 1350 nm": 5.6}, "mean_interband_ε2_from_800_to_2500_nm": 35}, "ground_state": {"method": "r²SCAN", "program": "dft", "energy_above_hull_meV_per_atom": 4, "magnetic_order": "none"}, "notes_on_the_results": {"notes": ["The free electrons' plasma energy is 4.27 eV (4.5 across c and 3.9 along c). The plasmon is given for light polarised across c, where the crystal conducts best. That polarisation's ε₁ first rises through zero at 0.73 eV, but with an ε₂ of 41 that is too damped to count as a plasmon. The lowest zero that is sharp, or has little loss, is the plasmon at 12.79 eV.", "Up to 8 eV, the mean ε₂ of the transitions between bands has local peaks of 47 at 0.8 eV and 13 at 4.8 eV. For light polarised across c, the ε₂ of the transitions between bands is already over 1 at 0.3 eV, the lowest energy that is looked at, so no onset is given. A clear window, in which it stays under 1 just above the plasmon, is looked for only where the plasmon lies under 5 eV.", "At 633 nm, depending on the polarisation, it reflects 53% across c and 51% along c, a contrast of 2 points.", "Between 0.5 and 5 eV, a small sphere of it in water absorbs with its most prominent peak at 3.52 eV, where its cross-section for each volume is 33 μm² per μm³ and ε is 1.5 + 7.3i. By 5 eV that cross-section has risen further, to 42. The sphere's plasmon needs ε₁ near −3.5 and a small ε₂.", "From 2.85 eV to 3.20 eV, ε₁ is negative for one polarisation and positive for another, and that is the widest of several such stretches. But to count as hyperbolic it has to be larger in size than ε₂ in both, and no such range is 0.05 eV wide. Within that stretch it comes nearest at 3.00 eV, where ε is 1.0 + 11i across c and −0.54 + 10i along c."]}, "run_times": {"this_property": ["r²SCAN single point with independent-particle optics (4 atoms, 810 k-points, 38 empty bands, k·p interpolation between the k-points): 6.1 min on 4 vCPUs (AMD EPYC)."]}}